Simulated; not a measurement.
{"formula": "CaAgBi", "space_group": "P6_3mc", "property": "surface energy and work function", "of": {"face": "(0 0 0 1)", "terminations": ["Ag, with Bi at 0.79 Å beneath it as cut", "Ca, with Bi at 1.68 Å beneath it as cut"]}, "method": {"name": "r²SCAN+rVV10 on a slab", "program": "dft", "known_error": "In our r²SCAN tests, work functions were 0.2 eV too low on average and up to 0.7 (37 faces of 16 crystals), and five elements' mean surface energies within 21% of measurement; compounds' are untested."}, "notes": ["The surface stress is rough: in our test on one face of a metal, it went from 0.8 to 1.9 N/m with the mesh and the thickness.", "The cut breaks 14.9 Ca–Ag (3.13 Å), 14.9 Ca–Bi (3.55 Å), 5.0 Ag–Bi (3.09 Å) and 5.0 Ca–Ca (3.88 Å) bonds per nm², for the two new faces together.", "The slab's two sides differ, so its energy and stress are their means, and any pair of numbers is in the order of the terminations.", "The slab is bare and stoichiometric. A learned potential (PET-OMat) chose its cut and starting positions, from which r²SCAN+rVV10 relaxed it, with its middle held. A reconstruction may have been missed, and no other thickness was tried.", "The values leave out spin–orbit coupling."], "caution": "The crystal's structure or ground state is in some doubt; see the notes after the results.", "structure": {"cell": {"a": 4.826, "c": 7.761}, "sites": [["Ca", "2a", 0, 0, 0], ["Ag", "2b", "1/3", "2/3", 0.1828], ["Bi", "2b", "1/3", "2/3", 0.7842]], "relaxed_in": "r²SCAN+rVV10", "starting_structure": "a calculated one from the Materials Project", "slab": {"atoms": 12, "thickness_A": 15.5, "surface_cell": {"a": 4.83, "b": 4.83, "gamma": 120.0}}}, "values": {"mean_surface_energy_J_per_m2": 0.99, "work_function_eV": [4.88, 2.77], "mean_tensile_surface_stress_averaged_over_directions_N_per_m": -0.1, "outer_atoms_move_out_from_slab_middle_A": [{"Ag": -0.62}, {"Ca": -0.12}]}, "ground_state": {"method": "r²SCAN+rVV10", "program": "dft", "energy_above_hull_meV_per_atom": 0, "magnetic_order": "none"}, "notes_on_the_results": {"notes": ["Another cut of this face gives 0.95 J/m², as the mean of its two sides.", "The remaining notes are on the crystal's structure and ground state.", "In r²SCAN+rVV10, a gap as narrow as this crystal's is often half the real one, or less."]}, "run_times": {"this_property": ["The learned potential PET-OMat, first guess at the structure, which DFT may not use (6 atoms): 13 s on 4 vCPUs (AMD EPYC).", "The learned potential PET-OMat, screening and relaxations of candidate slabs, 3 runs (at most 128 atoms): from 44 s (1 face) to 4.2 min (12 faces) on 16 vCPUs (AMD EPYC), summing to 5.8 min.", "r²SCAN+rVV10 relaxation in a fixed cell, 6 runs (cell with vacuum): from 12 s (12 atoms, 64 k-points, 4 steps) to 3.5 min (24 atoms, 40 k-points, 5 steps) on 16 vCPUs, summing to 12 min.", "r²SCAN+rVV10 single point, 8 runs: from 13 s (12 atoms, 144 k-points, cell with vacuum) to 5.7 min (60 atoms, 30 k-points, cell with vacuum) on 16 vCPUs (AMD EPYC), summing to 13 min.", "r²SCAN+rVV10 single point, 3 runs (6 atoms): from 20 s (1,296 k-points) to 2.4 min (1,380 k-points) on 4 vCPUs (AMD EPYC), summing to 4.1 min.", "Together these used 8.6 vCPU-hours.", "These runs were for 6 cuts of its faces together."]}}